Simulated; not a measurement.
{"step": "cyclo[C(CH3)(SiI)CHCHCHCH]* → cyclo[C(CH3)(Si)CHCHCHCH]* + I*", "face": "PtSi(011)", "about": "Part of a network of reactions for the thermal atomic layer deposition of PtSi on itself. The slab was cut from the crystal at rev-vdW-DF2's lattice (a = 5.657, b = 3.626, c = 5.967 Å), and is 8.2 Å thick, with its lowest 50% of atoms held and Si outermost. In rev-vdW-DF2 it had the lowest surface energy of 37 endings of 9 low-index faces that aren't polar, each in its smallest cell, at chemical potentials midway between those of the film's equilibria with its two neighbouring solids. In rev-vdW-DF2's tests of this slab with Cl, CO and an adatom, a finer k-mesh than the energies' moved an energy of adsorption by up to 0.02 eV (1.4%), and more held layers by 0.11 eV (9.7%), where the percentages are of those energies' mean size.", "method": "Plane-wave PAW DFT in our DFT code. rev-vdW-DF2 made the structures and vibrations, from starts that learned potentials proposed, and r²SCAN+rVV10, optB88-vdW and RPBE are single points on those structures. optB88-vdW is close kin to rev-vdW-DF2, so their agreement shows little, and RPBE has no dispersion, so it binds large fragments too weakly. A star marks what is adsorbed. Each fragment is alone in its cell on a clean face, where a film that grows is crowded and rough. Energies are electronic, with no zero-point energy unless they say so. The slab is Pt48Si48, with its lowest 48 atoms held, in a cell of 1.58 nm² by 25 Å, with a dipole correction. Its k-mesh is 2×2 shifted for structures and 2×2 shifted for energies, which are extrapolated from a Gaussian smearing of 0.2 eV. Each energy had a search for lower electronic states. rev-vdW-DF2's also tested for a magnet, and the other methods have spin only where it found one. Wavenumbers are with the slab held still, so by the reduced mass the stretch of a bond to one of its atoms is too low, by up to about half where that atom is much the lighter. Reactants and products are each at their lowest found, and apart, from runs that aren't among those timed here. Atoms count as bonded within 1.22 times the sum of their covalent radii plus 0.1 Å, and hollows of different stacking aren't told apart.", "search": "The learned potential PET-MAD began 18 scans and 40 guesses with the bonds half made, and refined the lowest, which it also tried at 24 other places. Another learned potential climbed from 32 copies of the lowest tops. DFT tried 3 of the lowest paths, and a lower one may exist. Moves between sites and conformers are taken to be faster than the step. One calculator jumped between all these structures, which is the likely cause of any warning on its trajectory's energy.", "known_errors": ["Against 15 barriers of small molecules on Ru, Rh, Ir and NiAl, derived from measurements (three are those of functionals that match molecular beams, one of them RPBE), the mean absolute error was 0.41 eV (46% of the mean size) in rev-vdW-DF2, 0.50 (55%) in r²SCAN+rVV10, 0.35 (39%) in optB88-vdW and 0.16 (18%) in RPBE. On average rev-vdW-DF2 put the 7 from the gas 0.56 eV (77%) too low, the 5 splittings on the surface 0.29 eV (31%) too low and the 3 recombinations 0.28 eV (22%) too high. In rev-vdW-DF2, 29 differences between them of over 0.2 eV (0.87 on average) were 58% off, and 86% had the right sign. So rev-vdW-DF2 missed our pass mark (0.2 eV and 25%, with differences under 50% off and 85% right in sign). RPBE met it. Trends between faces are barely tested. No measured case had a halogen, a precursor or a large ligand, or was on Mo or a silicide.", "A random 162 steps were searched again on PET-MAD alone, about three times as hard and from another seed. In rev-vdW-DF2 its top was over 0.1 eV lower (about 14% of a typical barrier) in 24, and that much higher in 11. Only 10 of the lower ones were converged saddles that lead to the products, and those were at most 0.5 eV lower.", "As a test of the program alone, VASP made r²SCAN+rVV10 single points on the same structures for 1099 steps of smaller fragments without spin. Its barriers differed from our DFT code's by a mean 0.004 eV (0.6% of their mean size), and by at most 0.03."], "outcome": "The top is a saddle that was converged on DFT's forces, with a negative curvature along its mode. DFT relaxations from its two sides gave the structures before and after it. Those could stop at 0.05 eV/Å, so either may be a shelf and no true minimum.", "top_above_the_reactants_eV": {"rev-vdW-DF2": 0.05, "r²SCAN+rVV10": 0.08, "optB88-vdW": 0.06, "RPBE": 0.0, "range": "0.08 eV, of values near zero (0.03 eV without RPBE)"}, "reaction_energy_eV": {"rev-vdW-DF2": -0.35, "r²SCAN+rVV10": -0.39, "optB88-vdW": -0.33, "RPBE": -0.65, "range": "0.32 eV, 74% of their mean size (0.06 eV without RPBE)", "signs": "agree"}, "rates": {"about": "By transition-state theory, at kT/h over the highest in free energy of the top and the two sides, with no tunnelling, diffusion or count of equivalent paths. Where two fragments meet, a constant is per site, and is to be multiplied by both coverages. The adsorbate's atoms vibrate harmonically on a rigid slab, with imaginary modes and those under 50 cm⁻¹ raised to that, which understates the entropy of what is loosely bound.", "°C": [200, 300, 400], "forward": {"rev-vdW-DF2_zero_point_change_to_the_top_eV": -0.01, "rev-vdW-DF2_prefactor_over_the_top_at_300_°C_per_s": "2.2e+12", "log10_rate_constant_per_s": {"rev-vdW-DF2": [11.9, 12.0, 12.0], "r²SCAN+rVV10": [11.5, 11.7, 11.8], "optB88-vdW": [11.7, 11.8, 11.9], "RPBE": [12.4, 12.4, 12.4], "range": [0.9, 0.7, 0.6], "range_without_RPBE": [0.4, 0.3, 0.2]}}, "backward": {"rev-vdW-DF2_zero_point_change_to_the_top_eV": 0.0, "rev-vdW-DF2_prefactor_over_the_top_at_300_°C_per_s": "1.5e+12", "log10_rate_constant_per_s": {"rev-vdW-DF2": [8.0, 8.7, 9.2], "r²SCAN+rVV10": [7.1, 8.0, 8.6], "optB88-vdW": [8.0, 8.7, 9.2], "RPBE": [5.2, 6.4, 7.3], "range": [2.8, 2.3, 1.9], "range_without_RPBE": [0.9, 0.7, 0.6]}}}, "in_rev-vdW-DF2": {"apart": {"cyclo[C(CH3)(SiI)CHCHCHCH]*": "Si to 2 Pt; I to 1 Si; C to 1 Si (×2)", "cyclo[C(CH3)(Si)CHCHCHCH]*": "Si to 3 Pt and 2 Si; C to 1 Si (×2)", "I*": "I to 1 Si"}, "along_the_path": {"before": {"eV_against_the_top_on_the_structures_mesh": -0.04, "parting_Si6–I7_Å": 2.75, "bonded": "Si to 2 Pt; I to 1 Si; C to 1 Si (×2)"}, "top": {"eV_against_the_top_on_the_structures_mesh": 0.0, "parting_Si6–I7_Å": 2.87, "bonded": "Si to 2 Pt; I to 1 Si; C to 1 Si (×2)"}, "after": {"eV_against_the_top_on_the_structures_mesh": -0.19, "parting_Si6–I7_Å": 3.89, "bonded": "Si to 3 Pt and 1 Si; I to 1 Si; C to 1 Si (×2)"}}, "at_the_top": {"bonds_to_the_slab_Å": {"Si6–Pt(s)": [2.41, 2.44], "I7–Si(s)": [2.67], "C8–Si(s)": [1.97], "C14–Si(s)": [1.96]}, "own_bonds_Å": {"C1–C5": 1.53, "C5–Si6": 1.95, "Si6–I7": 2.87, "C5–C8": 1.57, "C8–C10": 1.5, "C10–C12": 1.35, "C5–C14": 1.57, "C12–C14": 1.51}, "bader_charge_e": -0.64, "bader_charges_e": {"C1": 0.02, "C5": -0.56, "Si6": 1.31, "I7": -0.33, "C8": -0.57, "C10": -0.05, "C12": -0.05, "C14": -0.59}, "work_function_eV": {"clean": 5.07, "with_it": 4.44}, "d_band_centre_of_the_bonded_atoms_when_clean_eV": -3.4, "largest_move_of_a_slab_atom_Å": 0.31, "wavenumbers_cm-1": "23 45 95 109 124 135 175 217 239 287 308 314 340 385 449 617 656 727 739 758 803 882 906 951 957 1001 1032 1046 1082 1093 1098 1181 1217 1299 1352 1429 1441 1552 2932 2950 2971 2996 3010 3088 3108", "structure_Å": "C1 0.00 0.00 3.53; H2 -1.08 -0.10 3.71; H3 0.52 -0.72 4.18; H4 0.31 1.01 3.82; C5 0.35 -0.29 2.06; Si6 -0.64 0.81 0.79; I7 -1.23 3.14 2.36; C8 1.90 -0.15 1.85; H9 2.32 0.66 2.46; C10 2.39 -1.53 2.20; H11 3.44 -1.75 2.39; C12 1.40 -2.44 2.16; H13 1.52 -3.51 2.29; C14 0.08 -1.81 1.77; H15 -0.79 -2.19 2.33; Pt(s) 0.17 -0.09 -1.30; Pt(s) -2.59 0.96 -0.66; Si(s) -2.40 3.31 -0.04; Si(s) 2.37 0.19 -0.03; Si(s) -0.06 -2.30 -0.12"}}, "doubts": ["Some of these results are doubtful; see the notes after them."], "notes_on_the_results": {"doubts": ["On a rigid slab the saddle has no imaginary mode, so its lowest one is left out of the rates."]}, "run_times": ["a search for a fragment's poses with the learned potential PET-MAD (111 atoms): 684 s on 16 vCPUs (AMD EPYC).", "a search for a step's saddles with the learned potential PET-MAD (111 atoms): 1,305 s on 16 vCPUs (AMD EPYC).", "rev-vdW-DF2 search for a saddle and its ends in our DFT code, with the learned potential PET-MAD choosing the steps, 2 runs (111 atoms): 619 to 1,404 s each on 16 vCPUs (AMD EPYC, Intel Xeon).", "rev-vdW-DF2 relaxation of a slab in our DFT code (96 atoms): 43 s on 16 vCPUs (AMD EPYC).", "rev-vdW-DF2 single point on a slab in our DFT code, with a search for lower electronic states, 3 runs (96 to 111 atoms): 25 to 505 s each on 16 vCPUs (AMD EPYC).", "r²SCAN+rVV10 single point on a slab in our DFT code, with a search for lower electronic states, 2 runs (96 to 111 atoms): 137 to 147 s each on 16 vCPUs (AMD EPYC).", "optB88-vdW single point on a slab in our DFT code, with a search for lower electronic states, 2 runs (96 to 111 atoms): 42 to 58 s each on 16 vCPUs (AMD EPYC).", "RPBE single point on a slab in our DFT code, with a search for lower electronic states, 2 runs (96 to 111 atoms): 25 to 61 s each on 16 vCPUs (AMD EPYC, Intel Xeon).", "searches for saddles and their ends with a learned potential, and not DFT (111 atoms): 38 s on one shared H100.", "rev-vdW-DF2 force constants of an adsorbate by finite differences in our DFT code, 3 runs (111 atoms): 630 to 1,344 s each on 16 vCPUs (AMD EPYC, Intel Xeon)."]}